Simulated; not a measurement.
{"formula": "Ba3SrNb2O9", "space_group": "P6_3/m", "property": "electric field gradients and quadrupole couplings", "method": {"name": "r²SCAN", "program": "dft", "known_error": "In our tests on 74 crystals, 83 quadrupole couplings of various elements lay typically 10% from the measured ones, and within 25% four times in five, though small ones can be far off."}, "notes": ["The gradients are for atoms at rest. Vzz is the tensor's principal value of largest size. A coupling is the size of eQVzz/h, for the isotope's tabulated quadrupole moment Q (Stone, IAEA, INDC(NDS)-0833, 2021). A site's number counts its element's sites in the structure's order.", "The remaining notes are on the crystal's structure and ground state.", "In a wide-gap oxide of Ti, V, Nb, Ta, Mo or W, the gap in r²SCAN is typically 0 to 15% below the measured edge of absorption, by our tests."], "caution": "Some of these results are doubtful; see the notes after them.", "values": {"sites": {"Ba1": {"Vzz_1e21_V_per_m2": 5.39, "asymmetry": 0.0, "isotope": "137Ba", "quadrupole_coupling_size_MHz": 30.7, "highest_NQR_line_MHz": 15.4}, "Ba2": {"Vzz_1e21_V_per_m2": 11.6, "asymmetry": 0.0, "isotope": "137Ba", "quadrupole_coupling_size_MHz": 66.1, "highest_NQR_line_MHz": 33.1}, "Sr": {"Vzz_1e21_V_per_m2": -5.26, "asymmetry": 0.0, "isotope": "87Sr", "quadrupole_coupling_size_MHz": 38.8, "highest_NQR_line_MHz": 6.46}, "Nb": {"Vzz_1e21_V_per_m2": 5.94, "asymmetry": 0.0, "Vzz_axis": "along c", "isotope": "93Nb", "quadrupole_coupling_size_MHz": 46.0, "highest_NQR_line_MHz": 7.66}, "O1": {"Vzz_1e21_V_per_m2": 2.78, "asymmetry": 0.88, "isotope": "17O", "quadrupole_coupling_size_MHz": 1.72, "highest_NQR_line_MHz": 0.464}, "O2": {"Vzz_1e21_V_per_m2": -1.73, "asymmetry": 0.4, "isotope": "17O", "quadrupole_coupling_size_MHz": 1.07, "highest_NQR_line_MHz": 0.312}}}, "structure": {"cell": {"a": 6.077, "c": 15.499}, "sites": [["Ba", "2a", 0, 0, 0.25], ["Ba", "4f", "1/3", "2/3", 0.122], ["Sr", "2b", 0, 0, 0], ["Nb", "4f", "1/3", "2/3", 0.654], ["O", "6h", 0.4754, 0.0425, 0.25], ["O", "12i", 0.1156, 0.354, 0.5993]], "relaxed_in": "r²SCAN", "starting_structure": "a measured one from the Crystallography Open Database"}, "ground_state": {"method": "r²SCAN", "program": "dft", "energy_above_hull_meV_per_atom": 0, "magnetic_order": "none"}, "notes_on_the_results": {"notes": ["By Löwdin's projections, Nb's d orbitals hold 3.12 electrons, and dxy + dx²−y² − (dxz + dyz)/2 − dz² is +0.03, with z along the axis of Vzz. These counts move charge from anions to cations, so they compare only between sites with like neighbours, and to about 0.03 electron. A positive imbalance makes Vzz more positive, but uneven p orbitals, which aren't counted, often outweigh it.", "Where the asymmetry is near 1, Vzz's sign and axis say little."]}, "run_times": {"this_property": ["r²SCAN single point with electric field gradients (30 atoms, 108 k-points): 9 s on 16 vCPUs (AMD EPYC).", "r²SCAN single point (30 atoms, 108 k-points): 11 s on 16 vCPUs (AMD EPYC).", "Together these used 5.3 vCPU-minutes."]}}